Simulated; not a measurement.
{"formula": "TlCaTaS4", "space_group": "P2_1/m", "property": "relaxed structure and formation energy", "method": {"name": "r²SCAN+rVV10", "program": "our DFT code"}, "notes": ["A learned potential took the relaxation's first steps, and DFT finished it. No distortion of lower symmetry was looked for, except any that an order of spins or orbitals brings, so the crystal may be unstable against one.", "The values with spin–orbit coupling rest on a further run, with no atom moved. All the others leave it out. In our tests on six compounds, our DFT code and VASP differed by 0.01 eV per atom on average in the coupling's effect on the formation energy.", "The hull is built from a list of measured and predicted phases of these elements, in the same method. Most of those were relaxed by a learned potential and then loosely by DFT, which in a few left the potential's cell as it was.", "In our tests the cohesive energies of 22 transition metals missed by 0.4 eV per atom on average, and a compound carries its elements' errors in proportion.", "Without spin–orbit coupling, which lowers free atoms of Tl, Pb, Bi and Po, the cohesive energy is too high.", "A label such as S1 counts that element's sites, in the structure's order.", "The formation energy is relative to hcp Tl, fcc Ca, bcc Ta and orthorhombic S₈.", "Our list of phases has no other structure of this formula, so none was compared.", "The gap in r²SCAN+rVV10 is typically 20 to 30% too narrow, by our tests."], "values": {"formation_energy_eV_per_atom": -1.325, "energy_above_hull_meV_per_atom": 70, "cohesive_energy_eV_per_atom": 4.93, "band_gap_eV": 2.65, "gap_is_direct": false, "least_direct_gap_eV": 2.7, "density_g_per_cm3": 4.89, "volume_Å3_per_atom": 26.85, "magnetic_order": "none", "formation_energy_with_spin_orbit_eV_per_atom": -1.298, "band_gap_with_spin_orbit_eV": 2.63, "least_direct_gap_with_spin_orbit_eV": 2.67, "dimensions_of_bonding": 3, "is_polar": false, "nearest_neighbours_Å": {"Ta–S": 2.25, "Ca–S": 2.88, "Tl–S": 3.14}, "neighbours": {"Tl": "8 S at 3.14 to 3.58 Å", "Ca": "8 S (6 at 2.88 to 2.97 and 2 at 3.65 Å) and 2 Ta at 3.52 Å [1 more S at 4.21 Å]", "Ta": "4 S (1 at 2.25 and 3 at 2.27 Å) [TaS₄ tetrahedron, angles 101 to 113°]", "S1": "1 Ta at 2.25 Å, 3 Ca (1 at 2.88 and 2 at 3.65 Å) and 1 Tl at 3.14 Å", "S2": "1 Ta at 2.27 Å, 1 Ca at 2.89 Å and 3 Tl (1 at 3.23 and 2 at 3.58 Å)", "S3": "1 Ta at 2.27 Å, 2 Ca at 2.90 and 2.97 Å and 2 Tl at 3.36 and 3.42 Å"}, "shortest_distances_of_other_pairs_Å": {"Tl–Ta": 3.85}, "lowest_mixture_of_other_formulas": [{"formula": "TlTaS3", "space_group": "Pnma", "share_of_atoms": 0.714, "formation_energy_eV_per_atom": -0.959, "structure_is_from": "the Materials Project"}, {"formula": "CaS", "space_group": "Fm-3m", "share_of_atoms": 0.286, "formation_energy_eV_per_atom": -2.485, "structure_is_from": "the Materials Project"}], "energy_above_that_mixture_meV_per_atom": 70}, "structure": {"cell": {"a": 6.731, "b": 6.802, "c": 8.631, "beta": 107.94}, "sites": [["Tl", "2e", 0.2409, 0.25, 0.4376], ["Ca", "2e", 0.2732, 0.25, 0.9466], ["Ta", "2e", 0.7229, 0.25, 0.8206], ["S", "2e", 0.9305, 0.25, 0.0811], ["S", "2e", 0.922, 0.25, 0.6511], ["S", "4f", 0.5012, 0.0087, 0.2203]], "relaxed_in": "r²SCAN+rVV10", "before_relaxation": {"source": "a calculated one from the Alexandria database", "space_group": "P2_1/m", "cell": {"a": 6.841, "b": 6.951, "c": 8.804, "beta": 106.91}, "sites": [["Tl", "2e", 0.2436, 0.25, 0.4331], ["Ca", "2e", 0.2774, 0.25, 0.9478], ["Ta", "2e", 0.733, 0.25, 0.8272], ["S", "2e", 0.9348, 0.25, 0.0813], ["S", "2e", 0.9346, 0.25, 0.6617], ["S", "4f", 0.4883, 0.0056, 0.2137]]}}, "notes_on_the_results": {"notes": ["Through its 8 S, Tl shares faces with 2 Ca, edges with 4 Tl, 2 Ca and 3 Ta, and corners with 2 Tl, 4 Ca and 2 Ta. Through its 8 S, Ca shares faces with 2 Tl, edges with 2 Tl, 4 Ca and 4 Ta, and corners with 4 Tl and 2 Ca. Through its 4 S, Ta shares edges with 3 Tl and 4 Ca, and corners with 2 Tl.", "No moments survive from a start with parallel spins.", "The band gap is indirect, from a point near k = (0.42, 0, 0.33) to Γ. The least direct gap lies at Γ. Here k is in the reciprocal axes of the conventional cell."], "on_the_method": {"known_error": "On compounds with a large volume per atom in our tests, it missed measured formation enthalpies by 0.06 eV per atom and volumes by 1.7% on average. Its competing phases and elements may have used any of our builds. Put on one zero, their energies agreed within 0.13 meV per atom in nine of ten, but about one magnetic run in fifty ended in another state."}}, "run_times": {"relaxation_and_ground_state": ["The learned potential PET-MAD, first guess at the structure, which DFT may not use (14 atoms): 11 s on 4 vCPUs (AMD EPYC).", "Our DFT code, r²SCAN+rVV10 single point, 2 runs (14 atoms): 15 s (3×3×3 k-mesh) and 26 s (24 k-points, spin-polarised) on 4 vCPUs (Intel Xeon).", "Our DFT code, r²SCAN+rVV10 relaxation, 2 runs (14 atoms): 14 s (96 k-points, 2 steps) and 15 s (24 k-points, 8 steps) on 16 vCPUs (Intel Xeon).", "Our DFT code, r²SCAN+rVV10 single point with band energies, 2 runs (14 atoms, 24 k-points): 7 s (bands at 26 k-points) and 23 s (bands at 85 k-points) on 16 vCPUs (Intel Xeon).", "Our DFT code, r²SCAN+rVV10+SOC single point with band energies (14 atoms, 3×3×3 k-mesh, bands at 14 k-points): 13 s on 16 vCPUs (Intel Xeon).", "Together these used 23 vCPU-minutes."]}}